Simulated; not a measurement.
{"formula": "Al2GeO5", "space_group": "P-1", "property": "point defect", "of": {"defect": "Al vacancy", "site": ["Al", "2i", 0.0446, 0.3177, 0.2971]}, "method": {"name": "r²SCAN supercell at one k-point, searched from several starting structures in PBEsol, corrected for its size, and set against HSE06's band edges", "program": "VASP 6.6.1, with our DFT code for the band edges and the permittivity, and pydefect 0.10.1 for the correction", "known_error": "This sort of defect wasn't checked systematically, but donors' levels deeper than 0.1 eV were 0.4 eV from measured ones on average, and anion vacancies' 0.6 eV, and localised holes were up to 0.8 eV too deep; formation energies were 0.5 eV off for Schottky and Frenkel pairs, nearly all in halides, and a like calculation of neutral oxygen vacancies was 0.8 eV off."}, "notes": ["At a charge of −1 or above, the vacancy's holes can bond the anions around it in many ways. So further starting structures brought those anions together, or moved one towards the empty site. The most promising new structures, if any, were also relaxed in r²SCAN, and count where it finds them clearly lower. A still lower one isn't ruled out.", "The remaining notes are on the crystal's structure and ground state.", "The gap in r²SCAN is typically 20 to 30% too narrow, by our tests."], "caution": "Some of these results are doubtful; see the notes after them.", "values": {"host_band_gap_eV": 6.04, "stable_charges": [-1, -2, -3], "further_charges_may_be_stable": true, "transition_levels": [{"charges": "-1/-2", "above_valence_band_eV": null, "below_conduction_band_eV": null}, {"charges": "-2/-3", "above_valence_band_eV": 3.38, "below_conduction_band_eV": 2.66, "kind": "hole localised at the defect"}], "formation_energy_with_fermi_level_at_valence_band_top_eV": {"+2": 4.9, "-1": null, "-2": 9.74, "-3": 13.12}, "formation_energy_with_fermi_level_in_mid_gap_eV": 3.71, "growth_for_these_energies": {"favours_the_defect": "most", "chemical_potentials_from_elements_at_0_K_eV": {"Al": -6.67}, "in_equilibrium_with": ["O₂ gas at 1000 K and 1 bar", "solid GeO₂ from the Materials Project"]}, "opposite_growth": {"chemical_potentials_from_elements_at_0_K_eV": {"Al": -4.11}, "in_equilibrium_with": ["elemental Ge", "solid Al₂O₃ from the Materials Project"], "adds_to_formation_energy_eV": 2.56}, "unpaired_electrons": {"-1": 2, "-2": 1, "-3": 0}, "capture_of_a_carrier": {"charge_before": -2, "captures": "electron", "zero_phonon_line_eV": 2.66, "relaxation_energy_eV": 1.38, "mean_phonon_energy_meV": 71, "huang_rhys_factor": 19.3, "classical_barrier_to_nonradiative_capture_eV": 0.3, "emission_peak_if_radiative_eV": 1.28, "emission_width_at_300_K_eV": 0.79}}, "structure": {"cell": {"a": 5.641, "b": 7.262, "c": 8.03, "alpha": 73.91, "beta": 89.86, "gamma": 78.86}, "sites": [["Al", "2i", 0.0446, 0.3177, 0.2971], ["Al", "2i", 0.1409, 0.9025, 0.3898], ["Al", "2i", 0.3392, 0.1078, 0.0885], ["Al", "2i", 0.4484, 0.7083, 0.6974], ["Ge", "2i", 0.2059, 0.7015, 0.066], ["Ge", "2i", 0.309, 0.2944, 0.6679], ["O", "2i", 0.048, 0.2918, 0.0597], ["O", "2i", 0.0583, 0.2833, 0.5475], ["O", "2i", 0.1367, 0.8826, 0.631], ["O", "2i", 0.1639, 0.8989, 0.159], ["O", "2i", 0.2519, 0.5117, 0.7326], ["O", "2i", 0.258, 0.4882, 0.2438], ["O", "2i", 0.3215, 0.1185, 0.3183], ["O", "2i", 0.3732, 0.1029, 0.8625], ["O", "2i", 0.4425, 0.7256, 0.4607], ["O", "2i", 0.4465, 0.7171, 0.9284]], "relaxed_in": "r²SCAN", "starting_structure": "a guess, made by putting other elements into another crystal's structure, and relaxing or resizing it with learned potentials"}, "ground_state": {"method": "r²SCAN", "program": "our DFT code", "energy_above_hull_meV_per_atom": 0, "magnetic_order": "none"}, "notes_on_the_results": {"notes": ["Charges from +3 to −3 were calculated, in a supercell of 96 atoms whose images lie 9.8 Å apart. There, at one mean-value k-point, away from Γ, VASP relaxed 63 defect structures with PBEsol, and then, with r²SCAN, the best at each charge that the defect held. A relaxation stops, often at its first step in the second functional, once it is predicted to gain under 4 meV more in the first or 8 meV in the second, and that gain is counted. One that runs out of steps may have up to 50 meV left. The size correction (after Kumagai and Oba) uses a static permittivity of 8.0 to 9.1 by axis. Of three sites it is on the one that is lowest at a charge of −3, by 0.10 and 0.48 eV in PBEsol. Its other charges were started only there, and on another site its levels may differ. Of the four sites that Al has, only three were calculated.", "Aligned by the mean electrostatic potential, HSE06's valence-band top lies 0.91 eV below r²SCAN's, and its conduction-band bottom 0.26 eV above r²SCAN's, whose gap is 4.87 eV with the supercell's settings. Unless it is said below, a deep level stays put while those edges move, so its depth changes by that edge's shift.", "At the level (−2/−3) the hole is localised on a single O (one with 3 Al neighbours). Its energy is taken from the orbital that it empties, in the distorted cell with that orbital filled, since r²SCAN would spread it out, and moves with the valence-band top from r²SCAN to HSE06.", "At a charge of −3, its 6 nearest O (at first 1.85 to 1.97 Å away) move about 0.2 Å outwards. At a charge of −1, with two unpaired electrons and 59% of the atoms' spin on three O, its 6 nearest O (at first 1.85 to 1.97 Å away) move about 0.15 Å outwards. At a charge of +2, with one unpaired electron and 75% of the atoms' spin on two O, one O atom nearby moves 2.2 Å, into the empty site, and then has 2 O at 1.47 Å. At a charge of −2 the defect has the localised hole. 82% of its orbital is on one O. The O's 3 bonds to Al, of 1.81 to 1.85 Å, lengthen by between 0.10 and 0.18 Å.", "At a charge of −2 the defect can capture an electron from the conduction-band bottom, which frees 2.66 eV. The atoms then move, by 1.6 amu^½ Å in mass-weighted distance, and give 1.38 eV to phonons, so the emission peaks at 1.28 eV. Of that relaxation, 0.40 eV is the correction for the cell's size, mostly for the ions' polarisation beyond it. The motion and its forces are only those within the cell. By the forces that set off that motion, the phonons' mean energy is 71 meV, and so the Huang–Rhys factor is 19. That makes the band 0.74 eV wide at half its height in the cold, and 0.79 eV at 300 K. The two states' parabolas cross 0.30 eV up, which is the classical barrier to capture without light. Any error in HSE06's gap passes into these energies. Stiff modes rule the phonons' mean energy, so the Huang–Rhys factor is a lower bound. The electron is taken from its band's edge, though by this method it first traps itself in this crystal, by perhaps 0.25 eV, which would lower the zero-phonon line by as much. In our tests in GaN, this method's emission peaks were 0.15 to 0.9 eV too low.", "These further numbers aren't settled. States at a charge of +1 and 0 aren't counted, since this method can't put a further, loosely held hole on the same footing as the trapped first one. If they are counted, then by r²SCAN's own states, at +3, +2, +1, 0, −1, −2 and −3, without the trapped one, (+2/+1) lies 0.86 eV above the valence-band top, (+1/0) lies 0.94 eV above the valence-band top and (0/−1) lies 1.40 eV above the valence-band top.", "At a charge of −1 the second hole comes out 1.74 eV less deep than the first, but from plain r²SCAN, which tends to spread such carriers. So that charge may well lie lower, and its energy and levels aren't settled. By this method a hole also traps itself in the perfect crystal, by 0.68 eV, so no more than the rest of its depth binds it to the defect. Whether a charge more positive than −1 is stable isn't known, since that turns on an energy that this method can't give.", "These numbers aren't settled, and are only for information. With the Fermi level at the valence-band top, the formation energy came out at 8.11 eV at a charge of −1. Counted from the valence-band top, the runs put the level (+2/−1) at 1.07 eV and the level (−1/−2) at 1.63 eV.", "O₂ is taken as no richer than at 1000 K and 1 bar, and all else is at 0 K. With the Fermi level less than 1.66 eV below the conduction-band bottom its energy is below zero, so it would form until it had pushed the Fermi level back.", "The size correction reaches 2.6 eV, so the energy at a charge of −3 is less sure. Each charge's spin was chosen at a k-point that splits degenerate levels, and in PBEsol unless another came close there, so a higher one may be the true one. Only the nearest neighbours are listed, so longer bonds may be left out. HSE06 often makes so wide a gap too narrow, by a few tenths of an eV or, in the widest, by over 2 eV, so levels may lie further from one edge or both than is given, and one just inside the true gap may be missed. The edges' error also passes into the formation energies of charged states, and of those with a shallow or localised carrier."]}, "run_times": {"this_property": ["Our DFT code, r²SCAN single point (32 atoms, 36 k-points): 13 s on 16 vCPUs (Intel Xeon).", "Our DFT code, HSE06 single point with band energies (32 atoms, 18 k-points, bands at 1 k-point): 76 s on 16 vCPUs (Intel Xeon).", "Our DFT code, r²SCAN single point with band energies (32 atoms, 60 k-points, bands at 4 k-points): 10 s on 16 vCPUs (Intel Xeon).", "Our DFT code, r²SCAN DFPT Γ-point phonons, permittivity and Born charges with their ground state (32 atoms, 36 k-points, further k-points of its own for the field's response): 1.8 min on 16 vCPUs (AMD EPYC).", "pydefect, finite-size charge corrections, 77 runs: 2 to 4 s each on 4 vCPUs, summing to 2.9 min.", "Its runs, timed or not, include those on the perfect crystal, and any on an element, but not those behind its hull of competing phases."]}}